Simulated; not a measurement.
{"material": "amorphous Ge₃₁Ti₃₁Si₁₉Te₁₉ oxide", "family": "optical oxide films and glasses", "design": {"base": "Ge", "second": "Te", "second_percent": 19, "third": "Si", "third_percent": 19, "fourth": "Ti", "fourth_percent": 31}, "nominal_atomic_percent": {"Ge": 10.33, "O": 66.67, "Si": 6.33, "Te": 6.33, "Ti": 10.33}, "method": "The learned potential PET-MAD-S 1.6 cooled 6 melts of about 98 atoms (starting temperature 3400 to 4000 K) at 74 to 88 K/ps, with its pressure corrected to DFT's, to 45% of their starting temperature, and then to 300 K in a few ps. r²SCAN+rVV10 then relaxed each glass's atoms and volume at 0 K. Springs kept the hot anions from pairing. So fast a quench leaves more disorder than a real glass has, and the composition may really crystallise or unmix. VASP then calculated the cells in r²SCAN+rVV10 at one k-point, without spin. A cell counts as relaxed if no force is over 0.15 eV/Å. A learned potential proposes how the ions follow a strain or a field, and directions in which it slides are pinned. That can leave one cell's modulus a fifth too high. The moduli are Voigt's averages, an upper bound. Neighbours are counted within 1.32 times the cation's usual distance to its three nearest anions, and their means are over the cations. The mean bond length averages each kind of bond's median. The formation energy is from the elements' crystals and molecules, whose runs had their own cutoff and k-meshes, with no correction. The electrons' responses are plain r²SCAN's. The spectrum is of independent electrons on a finer mesh, with the empty bands raised by HSE06's shift. Tauc's line is fitted where α is 30,000 to 200,000 per cm, and no gap is given where it ends well below the cells' lowest transitions. The index is at 633 nm, from ε∞ in a finite field, with that spectrum's dispersion.", "check_against_measurements": {"summary": "Against measurements on dense films and bulk glasses of oxides and oxynitrides, this method's mean error, and its root-mean-square error in a change, were: density 1% low and 5% (45 cases); Young's modulus 18% low and 21% (29 cases); index 1% high and 3% (34 cases); dielectric constant κ 3% low and 37% (76 cases); Tauc gap 13% low and 23% (31 cases, and 1 with no value). Over amorphous materials of all sorts, they were 1% high and 2% for 50 bond lengths, and 1% high and 13% for 53 coordination numbers. No formation energy or thermal conductivity was compared.", "properties": {"density": {"bar": "met", "least_change_taken_as_resolved": "12%"}, "Young's modulus": {"bar": "missed, with an error in a change of 21% (23% among films), against a bar of 11% and 64% for predicting no change", "least_change_taken_as_resolved": "26%"}, "refractive index": {"bar": "missed, with an error in a change of 4.1% among films, against a bar of 3.5% and 19% for predicting no change", "least_change_taken_as_resolved": "7%"}, "dielectric constant κ": {"bar": "missed, with an error in a change of 37% (45% among films), against a bar of 15% and 90% for predicting no change", "least_change_taken_as_resolved": "57%"}, "Tauc gap": {"bar": "missed, with an error in a change of 23%, against a bar of 9% and 39% for predicting no change", "least_change_taken_as_resolved": "26%"}, "mean bond length": {"bar": "missed, with an error in a change of 2.7% among films, against a bar of 2% and 22% for predicting no change", "least_change_taken_as_resolved": "4%"}, "mean coordination number": {"bar": "missed, with an error in a change of 13% (15% among films), against a bar of 10% and 69% for predicting no change", "least_change_taken_as_resolved": "17%"}}}, "density_g_per_cm3": {"mean": 3.787, "standard_error": 0.067, "cells": 6}, "youngs_modulus_gpa": {"mean": 58.091, "standard_error": 2.829, "cells": 6}, "refractive_index": {"mean": 1.871, "standard_error": 0.028, "cells": 4}, "static_dielectric_constant": {"mean": 10.254, "standard_error": 0.803, "cells": 4}, "tauc_gap_ev": {"mean": 4.234, "standard_error": 0.088, "cells": 4}, "mean_coordination": {"mean": 4.411, "standard_error": 0.06, "cells": 6}, "mean_bond_length_angstrom": {"mean": 1.81, "standard_error": 0.007, "cells": 6}, "formation_energy_ev_per_atom": {"mean": -2.295, "standard_error": 0.01, "cells": 6}, "reuss_lower_bound_on_youngs_modulus_gpa": 54.212, "neighbours": {"Ge": {"O": {"number": 4.213, "median_distance_angstrom": 1.761}}, "O": {"Ge": {"number": 0.652, "median_distance_angstrom": 1.761}, "Si": {"number": 0.381, "median_distance_angstrom": 1.627}, "Te": {"number": 0.378, "median_distance_angstrom": 1.932}, "Ti": {"number": 0.794, "median_distance_angstrom": 1.879}}, "Si": {"O": {"number": 4.054, "median_distance_angstrom": 1.627}}, "Te": {"O": {"number": 3.921, "median_distance_angstrom": 1.932}}, "Ti": {"O": {"number": 5.131, "median_distance_angstrom": 1.879}}}, "spectrum": {"note": "Near and below the gap it includes the defect states that so fast a quench leaves.", "photon_energy_ev": [3.2, 3.7, 4.2, 4.7, 5.2, 5.7, 6.2, 6.7, 7.2], "epsilon_2": [0.0, 0.001, 0.054, 0.284, 1.146, 2.148, 3.037, 3.313, 3.5]}, "notes_on_the_results": {"remarks": ["HSE06's highest filled and lowest empty levels at Γ, which may be a defect's, lie 3.83, 4.49, 3.73, 3.82 eV apart in the cells. It puts the six levels on each side of the gap 1.17 eV further apart, on average, than r²SCAN does.", "Tauc's line is fitted to the cells' mean r²SCAN spectrum of independent electrons, raised by that much, where α is 30,000 to 200,000 cm⁻¹. α first reaches 10,000 cm⁻¹ at 4.40 eV and 100,000 cm⁻¹ at 5.10 eV.", "The cells' own indices are 1.845, 1.893, 1.936, 1.808, and those cells' mean density is 3.759 g/cm³."]}, "run_times": ["melt and quench on the learned potential PET-MAD-S 1.6 (with VASP's single points, to correct its pressure), 6 runs (96 to 102 atoms): 12,506 to 14,632 s each on 4 vCPUs (AMD EPYC).", "r²SCAN+rVV10 relaxation in VASP, 6 runs (96 to 102 atoms): 1,491 to 5,481 s each on 16 vCPUs (AMD EPYC, Intel Xeon).", "r²SCAN response to a field in VASP, 4 runs (96 to 99 atoms): 1,585 to 4,109 s each on 16 vCPUs (AMD EPYC).", "r²SCAN response to a field in VASP (again, by damped steps, as the Born charges had missed their sum rule), 3 runs (96 to 99 atoms): 2,391 to 2,800 s each on 16 vCPUs (AMD EPYC).", "r²SCAN+rVV10 force constants in VASP, 4 runs (96 to 99 atoms): 1,259 to 1,741 s each on 16 vCPUs (AMD EPYC, Intel Xeon).", "r²SCAN+rVV10 elastic constants in VASP, 6 runs (96 to 102 atoms): 1,751 to 3,783 s each on 16 vCPUs (AMD EPYC).", "HSE06 levels in VASP, 4 runs (96 to 99 atoms): 239 to 346 s each on 16 vCPUs (AMD EPYC, Intel Xeon).", "r²SCAN optical spectrum in VASP, 4 runs (96 to 99 atoms): 642 to 2,001 s each on 16 vCPUs (AMD EPYC)."]}